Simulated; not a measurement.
{"formula": "Ga2Te5", "space_group": "I4/m", "property": "point defect", "of": {"defect": "O on Te's site", "site": ["Te", "8h", 0.1855, 0.3303, 0]}, "method": {"name": "HSE06 supercell at one k-point, with the atoms held where r²SCAN+rVV10 left them after a search in PBEsol, and corrected for its size", "program": "VASP 6.6.1, with our DFT code for the band gap and the permittivities, and pydefect 0.10.1 for the correction", "known_error": "This sort of defect wasn't checked systematically, but donors' levels deeper than 0.1 eV were 0.3 eV from measured ones on average, and anion vacancies' 0.5 eV."}, "notes": ["Charges from +2 to −2 were calculated, in a supercell of 56 atoms whose images lie 13.2 Å apart. There, at one mean-value k-point, away from Γ, VASP relaxed 14 defect structures with PBEsol, and then, with r²SCAN+rVV10, the best at each charge that the defect held. A relaxation stops, often at its first step in the second functional, once it is predicted to gain under 4 meV more in the first or 8 meV in the second, and that gain is counted. One that runs out of steps may have up to 50 meV left. The size correction (after Kumagai and Oba) uses a static permittivity of 13 to 27 by axis. Of two sites it is on the one that is lowest at a charge of 0, by 1.63 eV in PBEsol. Its other charges were started only there, and on another site its levels may differ.", "An electron that might trap itself beside it wasn't sought. Only the nearest neighbours are listed, so longer bonds may be left out.", "The remaining notes are on the crystal's structure and ground state.", "Without spin–orbit coupling, a narrow gap in r²SCAN+rVV10 of a compound of Sb, Te, Hg or Tl can be too wide as well as too narrow."], "caution": "The crystal's structure or ground state is in some doubt; see the notes after the results.", "values": {"host_band_gap_eV": 1.51, "stable_charges": [0], "transition_levels": []}, "structure": {"cell": {"a": 8.004, "c": 6.862}, "sites": [["Ga", "4d", 0, 0.5, 0.25], ["Te", "2a", 0, 0, 0], ["Te", "8h", 0.1855, 0.3303, 0]], "relaxed_in": "r²SCAN+rVV10", "starting_structure": "a calculated one from the Materials Project"}, "ground_state": {"method": "r²SCAN+rVV10", "program": "our DFT code", "energy_above_hull_meV_per_atom": 0, "magnetic_order": "none"}, "notes_on_the_results": {"notes": ["VASP then ran HSE06 on one of the defect's structures and on the perfect cell, with the atoms held. Those are the states that were stable in r²SCAN or might become so, and the hybrid hasn't tested any other charge. The valence-band top is the perfect cell's highest level, moved by r²SCAN's step from its k-point to the true top, and the gap of 1.5 eV is HSE06's by our DFT code. These values leave out spin–orbit coupling, which narrows the ground state's gap by 0.05 eV.", "The defect is neutral at every Fermi level, with no level found in the gap. No positive state was found to be stable in the gap. No negative state was found to be stable in the gap.", "Counting from the valence-band top, the study from r²SCAN+rVV10's energies, in the same gap, has no level in the gap.", "At a charge of 0, it has 2 Ga at 1.90 Å and 1 Te at 2.58 Å, where Te had 2 Ga at 2.64 Å and 1 Te at 3.03 Å, and lies 1.0 Å off the site.", "The remaining notes are on the crystal's structure and ground state.", "Only estimates put some other structures of this formula higher, so one may still be lower. They rest on stored DFT results in our DFT code's r²SCAN, shifted by a fit to the scale of our DFT code's r²SCAN+rVV10. Only the shift depends on structures that a learned potential relaxed."]}, "run_times": {"this_property": ["Our DFT code, r²SCAN single point, 2 runs (7 atoms): 4 s (45 k-points) and 6 s (192 k-points) on 4 vCPUs (AMD EPYC).", "Our DFT code, r²SCAN single point with band energies, 3 runs (7 atoms): from 6 s (45 k-points, bands at 30 k-points) to 7 s (108 k-points, bands at 4 k-points) on 4 vCPUs (AMD EPYC), summing to 20 s.", "Our DFT code, HSE06 single point with band energies (7 atoms, 4×4×4 k-mesh, bands at 3 k-points): 37 s on 16 vCPUs (AMD EPYC).", "Our DFT code, r²SCAN DFPT Γ-point phonons, permittivity and Born charges with their ground state (7 atoms, 96 k-points, 7×7×7 k-mesh for the density and further k-points of its own for the field's response): 48 s on 16 vCPUs (AMD EPYC).", "pydefect, finite-size charge corrections, 12 runs: 2 to 3 s each on 4 vCPUs, summing to 26 s.", "Its runs, timed or not, include those on the perfect crystal, and the semilocal search for the defect's structures."]}}